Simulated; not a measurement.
{"material": "amorphous SiO₂/largely crystalline HfO₂ with an oxide layer of 75% Al and 25% Ga", "family": "dipole layers between amorphous silica and largely crystalline hafnia", "design": {"dopant": "Ga", "codopant": "Al", "share": 75}, "added_cations_1e14_per_cm2": {"Al": 5.44, "Ga": 1.81}, "method": "Learned potentials made this structure. NEP89 quenched the two films, and PET-MAD relaxed them, and then, with every mass set to 25 u, melted the middle of the stack at 5000 K, held it at 3200 K for 4.5 ps, cooled it to 1400 K in 9 ps and then to 100 K, and relaxed it. r²SCAN at 500 eV (PAW, Γ point, dipole correction) then relaxed it for up to 12 steps, towards 0.12 eV/Å. Atoms tagged 0 stayed where the potentials put them, and those tagged 2 moved as one body. The undoped stacks' and crystalline oxides' values were calculated beforehand in the DFT code, with the same PAW files. A threshold shift is the vacuum step of a blank, which is the same stack with a layer of HfO₂, less this stack's.", "check_against_measurements": "This method missed its check: for six elements, differences between mean shifts were 0.32 V off, where 0.25 was allowed and predicting no change gives 0.44. That supports a large change's direction, and not its size. The other quantities are unchecked. Measured with Al alone, in other stacks: +40 mV for each 10¹⁴/cm² (Suarez-Segovia et al., IEEE Electron Device Letters), and +0.12 V for 0.56 nm of its oxide (Zheng et al., IEEE Transactions on Electron Devices, 2022). No measured shift was compared for Ga.", "limits": "There is no silicon channel, gate metal or fixed charge, and the layer was put at the interface by hand. The potentials have no explicit long-range electrostatics. PET-MAD's energies favour large dipoles more than r²SCAN's do, so it probably exaggerates differences between layers. The slab's free faces can set its gap. The melt's height is fixed by an assumed volume for each oxide, which the added thickness mostly repeats.", "note": "This is one small glass. Its step scatters from glass to glass by 0.6 to 1.2 V, depending on the layer, so only the mean of many is a prediction. A state's shares are as the DFT code divides it among the atoms, and another division would give other shares.", "zero_of_the_shifts": "The blank only adds HfO₂ to HfO₂, which should shift nothing, yet its vacuum step lies 0.26 ± 0.05 V from that of the stack with no layer, for an unknown cause. So the zero of these shifts is unsure by about that much, and those from the blank were mostly more negative than the measured ones.", "threshold_shift_of_all_cells_V": {"mean": 0.193, "standard_error": 0.076, "cells": 128, "mean_from_the_stack_with_no_layer": 0.458}, "r2SCAN": {"vacuum_step_hafnia_less_silica_eV": -0.773, "slab_gap_eV": 4.131, "highest_filled_state_shares": {"Si": 0.0, "O": 0.95, "Hf": 0.04, "Ga": 0.0, "Al": 0.01}, "lowest_empty_state_shares": {"Si": 0.06, "O": 0.56, "Hf": 0.06, "Ga": 0.25, "Al": 0.07}, "threshold_shift_V": -1.093, "largest_force_left_eV_per_angstrom": 0.13, "dopants": {"Al": {"effective_coordination_number": 4.29, "oxygen_bond_angstrom": 1.823, "share_of_its_oxygens_on_Si": 0.35, "share_of_its_oxygens_on_Hf": 0.61}, "Ga": {"effective_coordination_number": 4.42, "oxygen_bond_angstrom": 1.907, "share_of_its_oxygens_on_Si": 0.33, "share_of_its_oxygens_on_Hf": 0.56}}, "Si_O_Si_bridges": 42, "oxygens_on_one_Si": 12, "O_O_bonds": 0}, "structure_from_the_learned_potentials": {"cell_angstrom": [10.5, 10.5, 29.0], "elements": "Si O O O O Si O Si O O O O O O O O Si O O O O Si Si O Si Si Si Si O O O O O O O O O Si O O O Si Si O O O Si O Si Si Si Si O O Si O O O O O O O Si Si O O Si Si O Si O O O O O O O Hf O O O O O O Hf Hf Hf Hf Hf Hf Hf O O Hf Hf Hf Hf Hf Hf Hf Hf Hf Hf O O O O O Hf O O O Hf O O Hf O O O O O O O O O O O O O Hf O O Hf O O O O O Hf O O O O O Ga O O Al Al O O Al O Ga O O Al Al O O O O Al O", "tags": "00000110011001011111111110001000100000011011111001110100100101001111111022111212111212111222212111111221221221112122111222122212221122221112211211111111111111111111", "positions_angstrom": [[9.438, 1.567, 7.6], [3.667, 6.087, 7.76], [10.252, 8.343, 5.98], [7.912, 2.169, 7.753], [0.241, 3.894, 8.881], [9.873, 8.428, 12.558], [9.19, 1.901, 13.242], [0.986, 3.529, 7.508], [6.335, 0.138, 7.515], [6.623, 5.788, 11.852], [5.418, 8.307, 11.937], [3.45, 8.221, 9.283], [4.907, 9.695, 5.623], [1.59, 2.387, 10.69], [9.073, 8.654, 8.479], [3.001, 4.235, 12.099], [2.444, 4.562, 13.618], [7.973, 1.006, 11.058], [0.684, 4.972, 11.017], [6.139, 9.824, 14.014], [5.589, 5.943, 19.795], [6.176, 7.137, 11.071], [6.452, 1.608, 10.978], [4.138, 8.013, 15.17], [9.928, 4.858, 9.969], [6.342, 1.71, 7.87], [2.511, 9.424, 8.693], [1.383, 8.343, 6.183], [8.895, 9.718, 12.838], [2.467, 2.821, 7.63], [5.47, 8.047, 7.563], [5.261, 2.635, 7.054], [6.46, 3.086, 11.646], [9.355, 0.16, 6.82], [1.267, 4.969, 6.834], [10.402, 2.577, 6.744], [9.43, 6.233, 9.22], [3.481, 10.419, 6.035], [10.253, 1.352, 8.994], [1.855, 10.383, 9.798], [5.301, 6.574, 9.814], [2.72, 5.62, 6.513], [9.078, 0.704, 12.196], [8.683, 4.334, 10.925], [5.97, 1.804, 9.445], [6.778, 6.978, 14.591], [1.551, 3.728, 11.559], [7.583, 8.795, 6.234], [6.082, 9.27, 6.699], [5.158, 9.768, 12.717], [5.461, 7.087, 15.577], [8.969, 7.699, 9.764], [2.229, 6.995, 5.749], [0.047, 0.542, 11.491], [9.071, 9.065, 6.891], [2.196, 9.582, 5.464], [9.06, 6.179, 15.933], [1.453, 8.596, 7.789], [3.56, 4.339, 5.847], [7.489, 7.803, 10.382], [3.37, 10.364, 7.675], [9.966, 8.114, 10.966], [4.518, 7.212, 8.572], [3.714, 2.834, 6.534], [5.505, 0.513, 11.702], [7.677, 4.216, 13.641], [8.384, 7.162, 14.775], [7.402, 4.362, 12.043], [0.87, 8.658, 13.087], [0.804, 1.046, 10.172], [3.598, 10.035, 13.162], [3.457, 1.497, 5.604], [0.316, 9.808, 21.509], [3.82, 2.034, 21.717], [2.041, 5.905, 19.642], [7.843, 1.405, 15.679], [5.537, 8.813, 19.674], [7.319, 0.561, 23.098], [5.549, 3.459, 19.672], [7.315, 9.807, 21.511], [7.217, 3.823, 17.474], [7.552, 6.612, 18.526], [2.109, 3.356, 19.846], [5.567, 6.968, 23.529], [7.245, 4.715, 19.316], [3.818, 0.56, 23.096], [7.666, 3.344, 15.478], [7.623, 10.211, 19.504], [0.24, 10.138, 19.341], [2.067, 8.399, 21.994], [9.068, 3.152, 22.013], [9.066, 4.526, 23.482], [2.068, 1.711, 23.533], [8.985, 7.772, 17.666], [5.568, 8.398, 21.993], [7.07, 10.111, 15.776], [2.144, 2.072, 18.114], [5.558, 2.23, 17.752], [3.876, 4.895, 19.4], [1.995, 7.347, 18.199], [3.66, 9.981, 19.438], [7.316, 5.818, 23.108], [3.817, 5.818, 23.107], [7.903, 9.531, 17.66], [9.066, 6.967, 23.528], [5.566, 9.772, 23.46], [8.593, 8.566, 15.581], [2.065, 4.526, 23.482], [5.568, 3.15, 22.014], [3.288, 9.001, 17.726], [1.949, 0.672, 19.64], [4.059, 1.289, 18.713], [0.317, 5.817, 23.106], [0.404, 8.912, 17.557], [3.815, 4.558, 21.528], [0.318, 0.561, 23.096], [5.608, 2.927, 15.736], [3.815, 3.653, 17.616], [6.79, 1.267, 18.812], [0.316, 4.559, 21.527], [5.567, 4.526, 23.482], [7.318, 4.56, 21.527], [9.226, 0.747, 19.857], [0.318, 2.036, 21.718], [9.07, 9.771, 23.461], [2.066, 6.967, 23.527], [2.688, 0.783, 16.517], [3.817, 7.282, 21.712], [0.316, 7.281, 21.71], [9.068, 8.397, 21.994], [10.407, 6.237, 18.209], [0.929, 3.828, 17.614], [2.069, 3.15, 22.013], [9.068, 1.71, 23.535], [7.317, 7.281, 21.71], [7.319, 2.036, 21.719], [0.798, 0.827, 14.644], [9.067, 3.93, 19.816], [0.44, 4.632, 19.415], [5.57, 1.71, 23.536], [2.068, 9.773, 23.462], [2.002, 8.632, 19.867], [9.188, 8.586, 19.715], [3.812, 9.806, 21.508], [0.151, 5.113, 16.421], [1.596, 6.485, 16.292], [2.269, 6.128, 13.772], [3.758, 9.81, 16.204], [5.664, 7.304, 18.592], [4.906, 5.613, 15.705], [0.432, 0.978, 17.638], [4.28, 4.057, 15.918], [9.859, 3.592, 15.44], [1.855, 10.067, 13.655], [5.989, 7.852, 16.895], [2.039, 9.156, 15.362], [1.068, 10.45, 16.33], [0.008, 2.423, 14.256], [2.936, 3.763, 14.886], [1.027, 3.551, 13.188], [9.162, 7.174, 13.35], [3.924, 6.593, 18.193], [2.419, 7.374, 14.984], [5.31, 0.151, 16.558]]}, "structure_after_r2SCAN": {"cell_angstrom": [10.5, 10.5, 29.0], "elements": "Si O O O O Si O Si O O O O O O O O Si O O O O Si Si O Si Si Si Si O O O O O O O O O Si O O O Si Si O O O Si O Si Si Si Si O O Si O O O O O O O Si Si O O Si Si O Si O O O O O O O Hf O O O O O O Hf Hf Hf Hf Hf Hf Hf O O Hf Hf Hf Hf Hf Hf Hf Hf Hf Hf O O O O O Hf O O O Hf O O Hf O O O O O O O O O O O O O Hf O O Hf O O O O O Hf O O O O O Ga O O Al Al O O Al O Ga O O Al Al O O O O Al O", "tags": "00000110011001011111111110001000100000011011111001110100100101001111111022111212111212111222212111111221221221112122111222122212221122221112211211111111111111111111", "positions_angstrom": [[9.438, 1.567, 7.6], [3.667, 6.087, 7.76], [10.252, 8.343, 5.98], [7.912, 2.169, 7.753], [0.241, 3.894, 8.881], [10.417, 8.487, 12.318], [9.445, 1.817, 13.479], [0.986, 3.529, 7.508], [6.335, 0.138, 7.515], [6.68, 5.703, 11.812], [5.546, 8.232, 11.962], [3.45, 8.221, 9.283], [4.907, 9.695, 5.623], [1.821, 2.453, 10.38], [9.073, 8.654, 8.479], [3.282, 4.255, 11.656], [3.005, 4.442, 13.266], [8.117, 1.018, 11.23], [0.742, 4.936, 10.999], [6.836, 9.716, 13.792], [6.327, 5.666, 19.499], [6.286, 7.083, 11.062], [6.584, 1.575, 11.009], [4.779, 7.752, 14.902], [9.969, 4.863, 9.955], [6.342, 1.71, 7.87], [2.511, 9.424, 8.693], [1.383, 8.343, 6.183], [9.4, 9.693, 12.778], [2.467, 2.821, 7.63], [5.47, 8.047, 7.563], [5.261, 2.635, 7.054], [6.541, 3.04, 11.697], [9.355, 0.16, 6.82], [1.267, 4.969, 6.834], [10.402, 2.577, 6.744], [9.43, 6.233, 9.22], [3.481, 10.419, 6.035], [10.253, 1.352, 8.994], [1.852, 10.384, 9.784], [5.384, 6.612, 9.784], [2.72, 5.62, 6.513], [9.307, 0.732, 12.279], [8.724, 4.266, 10.818], [6.086, 1.777, 9.477], [7.503, 6.917, 14.304], [1.778, 3.74, 11.328], [7.583, 8.795, 6.234], [6.082, 9.27, 6.699], [5.617, 9.694, 12.752], [6.161, 6.882, 15.278], [9.057, 7.709, 9.754], [2.229, 6.995, 5.749], [0.229, 0.926, 11.525], [9.071, 9.065, 6.891], [2.196, 9.582, 5.464], [9.803, 6.039, 15.649], [1.453, 8.596, 7.789], [3.56, 4.339, 5.847], [7.634, 7.778, 10.489], [3.37, 10.364, 7.675], [10.215, 8.208, 10.742], [4.518, 7.212, 8.572], [3.714, 2.834, 6.534], [5.655, 0.419, 11.666], [8.079, 4.186, 13.493], [9.117, 7.044, 14.537], [7.529, 4.315, 11.989], [1.471, 8.858, 12.452], [0.9, 1.141, 10.097], [4.241, 10.025, 13.636], [3.457, 1.497, 5.604], [1.078, 9.515, 21.197], [4.582, 1.742, 21.405], [2.797, 5.622, 19.334], [8.337, 1.139, 15.822], [6.257, 8.522, 19.368], [8.081, 0.269, 22.786], [6.274, 3.196, 19.371], [8.076, 9.515, 21.198], [7.858, 3.564, 17.15], [8.254, 6.335, 18.199], [2.86, 3.075, 19.53], [6.328, 6.676, 23.216], [7.963, 4.421, 19.008], [4.58, 0.268, 22.784], [8.296, 3.037, 15.181], [8.362, 10.008, 19.255], [0.984, 9.885, 19.089], [2.829, 8.107, 21.681], [9.829, 2.86, 21.701], [9.827, 4.234, 23.17], [2.83, 1.419, 23.221], [9.716, 7.522, 17.434], [6.329, 8.106, 21.681], [7.709, 9.813, 15.643], [2.852, 1.79, 17.805], [6.292, 1.902, 17.357], [4.633, 4.599, 19.082], [2.775, 7.08, 17.931], [4.426, 9.713, 19.081], [8.078, 5.526, 22.796], [4.578, 5.526, 22.795], [8.565, 9.229, 17.465], [9.828, 6.675, 23.216], [6.327, 9.48, 23.148], [9.346, 8.422, 15.372], [2.827, 4.234, 23.17], [6.33, 2.858, 21.702], [3.97, 8.768, 17.348], [2.706, 0.39, 19.343], [4.743, 1.042, 18.333], [1.078, 5.525, 22.794], [1.11, 8.656, 17.313], [4.577, 4.266, 21.216], [1.08, 0.269, 22.784], [6.273, 2.66, 15.316], [4.571, 3.394, 17.235], [7.349, 0.962, 18.64], [1.078, 4.267, 21.214], [6.328, 4.234, 23.17], [8.079, 4.268, 21.215], [9.969, 0.514, 19.579], [1.079, 1.744, 21.406], [9.832, 9.478, 23.149], [2.828, 6.675, 23.214], [3.272, 0.486, 16.162], [4.579, 6.99, 21.399], [1.078, 6.989, 21.398], [9.829, 8.105, 21.681], [11.104, 5.953, 17.943], [1.681, 3.562, 17.306], [2.831, 2.858, 21.701], [9.83, 1.418, 23.223], [8.078, 6.989, 21.398], [8.081, 1.744, 21.407], [1.301, 0.65, 14.456], [9.808, 3.655, 19.483], [1.189, 4.346, 19.119], [6.332, 1.418, 23.223], [2.83, 9.481, 23.149], [2.79, 8.36, 19.561], [9.942, 8.314, 19.448], [4.574, 9.514, 21.196], [0.829, 4.898, 16.203], [2.34, 6.155, 16.068], [2.793, 5.998, 13.486], [4.397, 9.618, 15.761], [6.419, 7.029, 18.294], [5.69, 5.38, 15.372], [1.1, 0.722, 17.408], [4.998, 3.833, 15.536], [10.472, 3.446, 15.262], [2.394, 9.932, 13.531], [6.684, 7.663, 16.592], [2.441, 8.791, 15.047], [1.659, 10.127, 16.132], [0.57, 2.251, 14.114], [3.709, 3.62, 14.4], [1.531, 3.395, 12.99], [9.927, 7.152, 13.134], [4.686, 6.329, 17.885], [3.072, 7.113, 14.78], [5.924, -0.089, 16.285]]}, "run_times": ["melt and quench of 2 cells with the learned potential PET-MAD, 64 runs (164 atoms): 2,020 to 6,448 s each on 4 vCPUs (AMD EPYC, Intel Xeon).", "r²SCAN relaxation, 128 runs (164 atoms): 102 to 666 s each on 16 vCPUs (AMD EPYC, Intel Xeon).", "HSE06 single point, 4 runs (164 atoms): 408 to 1,128 s each on 16 vCPUs (AMD EPYC, Intel Xeon)."]}